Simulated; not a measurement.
{"step": "H in the O vacancy → the vacancy + H on a nearby anion, in a cell of charge +1", "site": "a vacancy of O", "place": "0.0 Å into the amorphous Al₂O₃ from interface 1, orthorhombic Hf₀.₅Zr₀.₅O₂(100) under amorphous Al₂O₃", "stack": "orthorhombic Hf₀.₅Zr₀.₅O₂(100) on amorphous Al₂O₃", "series": ["the reactions of one O vacancy (at O149, a vacancy of O) in a stack of orthorhombic Hf₀.₅Zr₀.₅O₂(100) on amorphous Al₂O₃, by the reagent", "the step H in the O vacancy → the vacancy + H on a nearby anion, in a cell of charge +1, at the O vacancy of orthorhombic Hf₀.₅Zr₀.₅O₂ in a stack of orthorhombic Hf₀.₅Zr₀.₅O₂(100) on amorphous Al₂O₃, by its depth at interface 1, orthorhombic Hf₀.₅Zr₀.₅O₂(100) under amorphous Al₂O₃", "H in the O vacancy → the vacancy + H on a nearby anion, in a cell of charge +1, at the vacancy that O149 leaves in a stack of orthorhombic HfO₂(100) on amorphous Al₂O₃, and in stacks of the same bonding, by the share of Zr among Hf and Zr"], "model": "The clean cell has 285 atoms and is 11.3 × 11.3 Å in the plane. It repeats 13 Å of orthorhombic Hf₀.₅Zr₀.₅O₂ and 11 Å of amorphous Al₂O₃, with no vacuum. The periodic stack has 13 Å of orthorhombic Hf₀.₅Zr₀.₅O₂(100), at its own lattice, and 11 Å of amorphous Al₂O₃, with two abrupt interfaces and no hydrogen. The crystal's longest axis is normal to the interfaces, so it is polarised along them, and not across them. The glass was melted and quenched between the crystal's faces, with springs to keep the crystal whole, on the learned potential NEP89, and then annealed on the learned potential PET-MAD, while a restraint kept the layers from polarising along the normal. This one was chosen from 8 that r²SCAN relaxed, by their energies, gaps, built-in fields and odd coordinations. It was made with Hf, of which Zr then replaced half, in an ordered pattern. r²SCAN aged it by keeping whichever of 322 local disturbances lowered it, and relaxed its atoms and its period. The disorder of so small a cell leaves a built-in field of about 0.3 V/nm in the orthorhombic Hf₀.₅Zr₀.₅O₂, in r²SCAN. It is one model of many possible local structures.", "method": "Plane-wave PAW DFT in our DFT code, with waves that fade out about a cutoff of 510 eV and end at 561, the one k-point (¼, ¼, ¼) and 0.01 eV of Gaussian smearing. A model of springs sketched routes for this step, with its possible partners and the sides from which they meet. A learned potential followed those, and proposed 4 routes. The meta-GGA r²SCAN took a single point at each one's top, and relaxed the ends of the lowest 3, with all atoms free in a fixed lattice. It ran a climbing-image nudged elastic band of five inner images on 1 of them. The screened hybrid HSE06 then relaxed that route's ends and band again. The values in the double range-separated hybrid HISS are single points on HSE06's structures. A charge's periodic images are removed by this study's own solution of Komsa and Pasquarello's model for layered dielectrics. A band edge is the bulk's in the same functional, lined up by the potential in its layer. Every functional's start, top and end were solved with a search for lower electronic states. This is one step at one site of one model, and another mechanism can be lower. The energies have no vibrations, tunnelling or temperature.", "known_errors": "Against 10 measured activation energies of H₂'s reaction with dangling bonds and of the H's loss, with zero-point terms, HSE06 was 0.35 eV off on average (16% of their size). That missed our marks, but beat predicting no change between like cases. The others' mean misses were: HISS 0.36 eV (17%), r²SCAN 0.39 eV (18%). At the Si and Ge of a channel, its barriers counted from H₂ in the gas were on average 0.33 eV too low (21%), and its energies to free an H atom 0.48 eV too high (18%). Some of the measured barriers count from H₂ dissolved in the oxide, which could move that first error by 0.1 eV (6%) either way. Those are all in Si, SiGe, SiC or SiO₂, and no other material's, passivant's or step's energy was checked. In 162 cases drawn at random, a wider search from another seed found a top over 0.1 eV lower in r²SCAN for 11, by up to 1.05 eV (65% of its barrier). In 124 cases, VASP's r²SCAN barrier on the same structures differed by 0.01 eV on average (0.9%).", "notes": ["In r²SCAN another route's end, with the products placed otherwise, lies 0.17 eV under this one's, so the barrier from there is that much higher."], "conventions": "The reaction energy is the end's less the start's. Each is this route's own local minimum, with the reactants or the products side by side, and their lowest form can lie well under it. Atoms keep their numbers in the clean stack, but for added ones and the site's own H, which follow those, and z runs across the layers. Each near atom is given in one periodic image, so a bond may cross the cell's edge. An IAO charge is an atom's charge in our DFT code's intrinsic atomic orbitals. This thin cell's gap is wider than the bulk's, so it can hold a carrier on atoms that it would leave in a thick layer.", "bonds_in_HSE06": {"broken": ["Zr42–H286", "Hf49–H286", "Al200–O253"], "formed": ["Al200–O254", "O253–H286"]}, "barrier_eV": {"HSE06": 2.68, "HISS": 3.0, "r²SCAN": 2.69}, "reverse_barrier_eV": {"HSE06": 0.12, "HISS": 0.16, "r²SCAN": 0.05}, "reaction_energy_eV": {"HSE06": 2.56, "HISS": 2.83, "r²SCAN": 2.65}, "agreement_of_the_functionals": {"spread_of_the_barrier": "0.32 eV, or 12% of HSE06's barrier", "all_give_the_reaction_energy_one_sign": true}, "paths": {"HSE06": {"distance_along_it_angstrom": [0.0, 0.46, 1.02, 1.52, 1.96, 2.52, 3.06], "uncorrected_energy_eV": [0.0, 0.05, 0.4, 0.85, 1.51, 2.7, 2.58], "lengths_angstrom": {"Zr42–H286": [2.13, 2.17, 2.22, 2.2, 2.22, 2.41, 2.66], "Hf49–H286": [1.99, 2.01, 2.12, 2.56, 2.92, 3.19, 3.64], "Al180–H286": [2.52, 2.52, 2.47, 2.37, 2.25, 2.07, 2.09], "Al200–O253": [1.82, 1.84, 2.15, 2.4, 2.5, 2.58, 2.59], "Al200–O254": [2.84, 2.73, 2.19, 2.02, 1.97, 1.93, 1.9], "O253–H286": [2.74, 2.75, 2.7, 2.4, 1.93, 1.22, 1.0]}}, "r²SCAN": {"distance_along_it_angstrom": [0.0, 0.46, 0.97, 1.48, 1.99, 2.54, 2.92], "uncorrected_energy_eV": [0.0, 0.05, 0.36, 0.81, 1.62, 2.71, 2.66], "lengths_angstrom": {"Zr42–H286": [2.13, 2.16, 2.23, 2.21, 2.23, 2.42, 2.61], "Hf49–H286": [1.99, 2.01, 2.11, 2.55, 2.96, 3.24, 3.56], "Al180–H286": [2.51, 2.52, 2.46, 2.37, 2.24, 2.07, 2.08], "Al200–O253": [1.82, 1.84, 2.09, 2.37, 2.5, 2.57, 2.58], "Al200–O254": [2.83, 2.72, 2.26, 2.03, 1.97, 1.93, 1.91], "O253–H286": [2.73, 2.74, 2.7, 2.43, 1.88, 1.19, 1.03]}}}, "hydrogen's_vibrations_in_r²SCAN": {"moving_atoms_with_all_others_held": ["H286"], "harmonic_modes_per_cm": {"start": [857, 1054, 1406], "top": ["843i", 916, 1284], "end": [743, 1088, 2430]}, "zero_point_energy_to_add_eV": {"barrier": {"H": -0.069, "D": -0.049}, "reverse_barrier": {"H": -0.128, "D": -0.09}, "reaction_energy": {"H": 0.059, "D": 0.041}}}, "rates": {"about": "Estimates as (kT/h) exp(−barrier/kT), with any zero-point term above, and with no entropy or tunnelling. They are for atoms that already lie as at that end, so the supply of a reactant isn't in them. A barrier under 0.15 eV has none, nor has a path with no top between its ends, or an end that is held or that lies over a dip. The isotope ratio is from the harmonic partition functions of the modes above. An error of 0.1 eV is a factor of 18 at 125 °C, and of 6 at 400 °C.", "forward at 125 °C": {"log10_per_second": {"HSE06": -20.1, "HISS": -24.2, "r²SCAN": -20.3}, "spread_in_decades": 4.1, "rate_over_that_with_D_for_every_moving_H": 1.9}, "forward at 400 °C": {"log10_per_second": {"HSE06": -6.4, "HISS": -8.8, "r²SCAN": -6.5}, "spread_in_decades": 2.4, "rate_over_that_with_D_for_every_moving_H": 1.6}}, "electrons_in_HSE06": {"gap of orthorhombic Hf₀.₅Zr₀.₅O₂, eV": 5.57, "start": {"iao_charges": {"H286": -0.29, "Al161": 1.34, "Hf49": 1.53, "Al180": 1.22, "Zr42": 1.58, "O253": -0.86}, "localised orbitals over the valence edge of orthorhombic Hf₀.₅Zr₀.₅O₂": [{"eV": 5.62, "spin": "both", "filling": 0.0, "largest_shares": {"Zr42": 0.19, "Zr33": 0.08, "Zr31": 0.06, "Zr44": 0.04}}]}, "top": {"iao_charges": {"H286": 0.13, "Al161": 1.2, "Hf49": 1.48, "Al180": 1.21, "Zr42": 1.46, "O253": -0.81}, "localised orbitals over the valence edge of orthorhombic Hf₀.₅Zr₀.₅O₂": [{"eV": 2.98, "spin": "both", "filling": 1.0, "largest_shares": {"H286": 0.29, "O253": 0.12, "Hf49": 0.11, "Zr42": 0.09}}, {"eV": 5.44, "spin": "both", "filling": 0.0, "largest_shares": {"Zr42": 0.23, "Hf49": 0.1, "Zr33": 0.07, "H286": 0.07}}]}, "end": {"iao_charges": {"H286": 0.3, "Al161": 1.13, "Hf49": 1.43, "Al180": 1.2, "Zr42": 1.43, "O253": -0.78}, "localised orbitals over the valence edge of orthorhombic Hf₀.₅Zr₀.₅O₂": [{"eV": 3.29, "spin": "both", "filling": 1.0, "largest_shares": {"H286": 0.19, "Hf49": 0.17, "Zr42": 0.12, "Al161": 0.08}}, {"eV": 5.46, "spin": "both", "filling": 0.0, "largest_shares": {"Zr42": 0.24, "Hf49": 0.08, "H286": 0.06, "Zr33": 0.06}}]}}, "ends_in_HSE06": {"start": [{"atom": "H286", "bonds_angstrom": {"Hf49": 1.989, "Zr42": 2.131}, "bond_angles_degrees": [115.4]}, {"atom": "Al161", "bonds_angstrom": {"O238": 1.739, "O141": 1.776, "O271": 1.789, "O211": 1.806}, "bond_angles_degrees": [86.9, 102.0, 104.4, 107.9, 110.1, 135.0]}, {"atom": "Hf49", "bonds_angstrom": {"H286": 1.989, "O115": 2.043, "O125": 2.046, "O141": 2.09, "O139": 2.224, "O107": 2.232, "O265": 2.304}}, {"atom": "Al180", "bonds_angstrom": {"O253": 1.804, "O211": 1.813, "O265": 1.838, "O137": 1.839, "O237": 1.857}}, {"atom": "Zr42", "bonds_angstrom": {"O94": 2.071, "O131": 2.077, "O130": 2.085, "H286": 2.131, "O114": 2.177, "O227": 2.179, "O107": 2.216}}, {"atom": "O253", "bonds_angstrom": {"Al180": 1.804, "Al200": 1.82, "Hf47": 2.122}, "bond_angles_degrees": [99.3, 102.7, 157.2]}], "end": [{"atom": "H286", "bonds_angstrom": {"O253": 1.003}}, {"atom": "Al161", "bonds_angstrom": {"O238": 1.781, "O271": 1.798, "O141": 1.817, "O211": 1.851}, "bond_angles_degrees": [85.0, 96.5, 99.3, 103.6, 114.8, 139.4]}, {"atom": "Hf49", "bonds_angstrom": {"O141": 2.058, "O115": 2.072, "O125": 2.08, "O107": 2.194, "O265": 2.283, "O139": 2.325}}, {"atom": "Al180", "bonds_angstrom": {"O211": 1.802, "O265": 1.821, "O237": 1.832, "O253": 1.833, "O137": 1.839}}, {"atom": "Zr42", "bonds_angstrom": {"O131": 2.059, "O94": 2.105, "O130": 2.144, "O227": 2.15, "O114": 2.182, "O107": 2.22}}, {"atom": "O253", "bonds_angstrom": {"H286": 1.003, "Al180": 1.833, "Hf47": 2.146}, "bond_angles_degrees": [89.8, 100.5, 115.5]}]}, "near_atoms_in_HSE06_angstrom": {"start": {"H286": [-1.09, 0.45, -0.59], "O253": [1.02, -1.03, 0.33], "Al180": [-0.62, -1.76, 0.52], "Zr42": [0.31, 1.5, -1.8], "O130": [0.5, -0.49, -2.42], "O211": [-1.01, -0.86, 2.05], "Al157": [0.14, 2.27, 1.45], "Al161": [-2.18, 0.5, 1.8], "O283": [1.48, 1.15, 1.83], "O227": [2.2, 1.33, -0.73], "Hf47": [1.6, -1.97, -1.48], "O265": [-2.36, -1.61, -0.04], "O131": [-0.2, 2.72, -0.21], "O137": [-0.33, -2.64, -1.06], "Al200": [2.38, 0.14, 0.63], "Hf49": [-2.89, 0.18, -1.4], "O271": [-1.25, 1.9, 2.41], "O107": [-1.5, 0.98, -2.96], "O141": [-3.26, 1.01, 0.48], "O261": [3.36, -1.28, -0.31], "O237": [-0.32, -3.36, 1.41], "O274": [2.05, -3.68, -0.32], "Al192": [1.45, -3.71, 1.34], "O254": [4.91, 0.98, -0.34], "Al155": [-1.8, -4.26, 1.81]}, "top, those over 0.1 Å from the start": {"H286": [0.0, 0.0, 0.0], "O253": [0.79, -0.9, 0.23], "Al180": [-0.7, -1.87, 0.55], "O211": [-1.05, -0.99, 2.09], "Al157": [0.25, 2.16, 1.32], "Al161": [-2.05, 0.49, 1.7], "O283": [1.74, 1.17, 1.75], "O227": [2.21, 1.44, -0.81], "Hf47": [1.54, -1.9, -1.46], "O131": [-0.13, 2.89, -0.26], "Al200": [2.95, 0.47, 0.57], "O271": [-1.1, 1.84, 2.38], "O261": [3.29, -1.21, -0.25], "O254": [4.67, 0.98, -0.13]}, "end, those over 0.1 Å from the start": {"H286": [0.39, -0.14, 0.24], "O253": [0.87, -1.01, 0.34], "Al180": [-0.73, -1.88, 0.56], "Zr42": [0.3, 1.59, -1.78], "O211": [-1.05, -0.98, 2.09], "Al157": [0.25, 2.18, 1.33], "Al161": [-2.04, 0.52, 1.66], "O283": [1.74, 1.16, 1.75], "O227": [2.2, 1.41, -0.8], "O131": [-0.1, 2.92, -0.26], "Al200": [2.98, 0.48, 0.57], "O271": [-1.1, 1.87, 2.4], "O254": [4.67, 0.99, -0.13]}}, "other_routes_in_r²SCAN": ["Its end relaxed to the start's bonds, or most of the way."], "run_times": ["r²SCAN relaxation in our DFT code (285 atoms): 179 s on 16 vCPUs (AMD EPYC).", "r²SCAN single point with a search for lower states in our DFT code, 4 runs (285 atoms): 318 to 971 s each on 16 vCPUs (AMD EPYC, Intel Xeon).", "sketches of the reaction's routes from a model of springs: 4 s on 2 vCPUs (AMD EPYC).", "searches for saddles and their ends with a learned potential, and not DFT (285 atoms): 40 s on one shared H100.", "r²SCAN single point in our DFT code, 4 runs (285 atoms): 63 to 126 s each on 16 vCPUs (AMD EPYC, Intel Xeon).", "r²SCAN relaxation of a reaction's end in our DFT code, 6 runs (285 atoms): 135 to 438 s each on 16 vCPUs (AMD EPYC, Intel Xeon).", "r²SCAN elastic band in our DFT code (285 atoms): 1,335 s on 16 vCPUs (Intel Xeon).", "HSE06 relaxation in our DFT code (285 atoms): 685 s on 16 vCPUs (AMD EPYC).", "HSE06 single point with a search for lower states in our DFT code, 4 runs (285 atoms): 49 to 68 s each on one H200.", "HSE06 relaxation of a reaction's end in our DFT code, 2 runs (285 atoms): 18 s each on one H200.", "HSE06 elastic band in our DFT code (285 atoms): 100 s on one H200.", "HISS single point with a search for lower states in our DFT code, 4 runs (285 atoms): 67 to 92 s each on one H200.", "r²SCAN displacements of hydrogen in our DFT code, 3 runs (285 atoms): 210 to 315 s each on 16 vCPUs (AMD EPYC)."]}